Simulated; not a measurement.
{"formula": "DyAsTe", "space_group": "Pnma", "property": "infrared spectrum", "method": {"name": "r²SCAN, from the harmonic vibrations at Γ and the Born charges", "program": "our DFT code", "known_error": "In our tests of r²SCAN on 200 measured infrared and Raman lines of 41 crystals, half of the frequencies were within 1.6% and nine in ten within 7%, soft ones worst, but no intensity was compared with a measurement; none of those tests used our PAW files with 4f in the core."}, "notes": ["By symmetry, the optical modes are 6Ag + 3B1g + 6B2g + 3B3g, seen in Raman spectra alone; 5B1u + 2B2u + 5B3u, seen in infrared spectra alone; and 3Au, seen in neither.", "Only a few kinds of bond are examined in naming a mode's motion, so it may also stretch others.", "The lines are at their harmonic, transverse frequencies. Stability away from Γ wasn't calculated. Intensities are areas, averaged over directions and for a mole of the formula as it's written. A relative one has the largest as 100, and is null where symmetry forbids the line. Brackets give the direction of the field that is absorbed. Only the main shares of the kinetic energy are given.", "The values leave out spin–orbit coupling.", "The remaining notes are on the crystal's structure and ground state.", "Dy is calculated as trivalent, with its 4f electrons held in the core, so their moment and levels are left out. Its PAW file is pslibrary's, regenerated with an added f projector that was set by agreement with VASP.", "The ground state's values with spin–orbit coupling are our DFT code's without it, plus the changes that VASP finds in r²SCAN, since our DFT code can't add it with our PAW files that hold 4f electrons in the core."], "caution": "The crystal's structure or ground state is in some doubt; see the notes after the results.", "values": {"infrared_active_lines": 12, "strongest_line_cm-1": 133, "its_intensity_km_per_mol": 154, "total_intensity_km_per_mol": 504, "highest_polar_longitudinal_frequency_cm-1": 174, "lines": [{"frequency_cm-1": 62, "symmetry": "B1g", "relative_intensity": null, "raman_active": true, "kinetic_energy": "Dy 65%, Te 35%"}, {"frequency_cm-1": 67, "symmetry": "Ag", "relative_intensity": null, "raman_active": true, "kinetic_energy": "Dy 65%, Te 32%"}, {"frequency_cm-1": 70, "symmetry": "B1u (∥ c)", "relative_intensity": 0, "raman_active": false, "kinetic_energy": "As 45%, Dy 32%, Te 23%"}, {"frequency_cm-1": 78, "symmetry": "Au", "relative_intensity": null, "raman_active": false, "kinetic_energy": "As 65%, Dy 33%"}, {"frequency_cm-1": 79, "symmetry": "B3u (∥ a)", "relative_intensity": 18, "raman_active": false, "kinetic_energy": "Dy 52%, As 30%, Te 18%"}, {"frequency_cm-1": 84, "symmetry": "Ag", "relative_intensity": null, "raman_active": true, "kinetic_energy": "Dy 59%, Te 39%"}, {"frequency_cm-1": 93, "symmetry": "B3g", "relative_intensity": null, "raman_active": true, "kinetic_energy": "Dy 98%"}, {"frequency_cm-1": 93, "symmetry": "B3u (∥ a)", "relative_intensity": 0, "raman_active": false, "kinetic_energy": "As 58%, Te 34%"}, {"frequency_cm-1": 98, "symmetry": "Au", "relative_intensity": null, "raman_active": false, "kinetic_energy": "Dy 49%, Te 36%, As 15%"}, {"frequency_cm-1": 101, "symmetry": "B2u (∥ b)", "relative_intensity": 0, "raman_active": false, "kinetic_energy": "As 79%"}, {"frequency_cm-1": 106, "symmetry": "B1u (∥ c)", "relative_intensity": 0, "raman_active": false, "kinetic_energy": "As 47%, Dy 32%, Te 21%"}, {"frequency_cm-1": 107, "symmetry": "B2g", "relative_intensity": null, "raman_active": true, "kinetic_energy": "Dy 60%, Te 40%"}, {"frequency_cm-1": 109, "symmetry": "Au", "relative_intensity": null, "raman_active": false, "kinetic_energy": "Te 62%, As 20%, Dy 18%"}, {"frequency_cm-1": 109, "symmetry": "B2g", "relative_intensity": null, "raman_active": true, "kinetic_energy": "Te 71%, Dy 29%"}, {"frequency_cm-1": 110, "symmetry": "B3u (∥ a)", "relative_intensity": 8, "raman_active": false, "kinetic_energy": "Te 61%, As 20%, Dy 19%"}, {"frequency_cm-1": 119, "symmetry": "B3g", "relative_intensity": null, "raman_active": true, "kinetic_energy": "Te 100%"}, {"frequency_cm-1": 121, "symmetry": "Ag", "relative_intensity": null, "raman_active": true, "kinetic_energy": "Te 60%, Dy 39%"}, {"frequency_cm-1": 125, "symmetry": "B1u (∥ c)", "relative_intensity": 2, "raman_active": false, "kinetic_energy": "Te 75%, As 23%"}, {"frequency_cm-1": 126, "symmetry": "B2g", "relative_intensity": null, "raman_active": true, "kinetic_energy": "Dy 70%, Te 23%"}, {"frequency_cm-1": 133, "symmetry": "B2u (∥ b)", "relative_intensity": 100, "raman_active": false, "kinetic_energy": "Te 56%, Dy 44%"}, {"frequency_cm-1": 133, "symmetry": "B3u (∥ a)", "relative_intensity": 76, "raman_active": false, "kinetic_energy": "Dy 51%, Te 48%"}, {"frequency_cm-1": 137, "symmetry": "B1g", "relative_intensity": null, "raman_active": true, "kinetic_energy": "Te 63%, Dy 34%"}, {"frequency_cm-1": 137, "symmetry": "B1u (∥ c)", "relative_intensity": 56, "raman_active": false, "kinetic_energy": "Dy 54%, Te 45%"}, {"frequency_cm-1": 142, "symmetry": "Ag", "relative_intensity": null, "raman_active": true, "kinetic_energy": "Te 68%, Dy 29%"}, {"frequency_cm-1": 143, "symmetry": "B2g", "relative_intensity": null, "raman_active": true, "kinetic_energy": "Te 66%, Dy 33%"}, {"frequency_cm-1": 161, "symmetry": "B1u (∥ c)", "relative_intensity": 39, "raman_active": false, "kinetic_energy": "As 64%, Dy 34%"}, {"frequency_cm-1": 166, "symmetry": "B3u (∥ a)", "relative_intensity": 28, "raman_active": false, "kinetic_energy": "As 71%, Dy 25%"}, {"frequency_cm-1": 168, "symmetry": "B1g", "relative_intensity": null, "raman_active": true, "kinetic_energy": "As 97%", "motion": "stretches As–As"}, {"frequency_cm-1": 170, "symmetry": "B3g", "relative_intensity": null, "raman_active": true, "kinetic_energy": "As 99%", "motion": "stretches As–As"}, {"frequency_cm-1": 183, "symmetry": "Ag", "relative_intensity": null, "raman_active": true, "kinetic_energy": "As 94%"}, {"frequency_cm-1": 184, "symmetry": "B2g", "relative_intensity": null, "raman_active": true, "kinetic_energy": "As 93%"}, {"frequency_cm-1": 223, "symmetry": "B2g", "relative_intensity": null, "raman_active": true, "kinetic_energy": "As 99%", "motion": "stretches As–As"}, {"frequency_cm-1": 227, "symmetry": "Ag", "relative_intensity": null, "raman_active": true, "kinetic_energy": "As 97%", "motion": "stretches As–As"}]}, "structure": {"cell": {"a": 7.534, "b": 4.049, "c": 9.917}, "sites": [["Dy", "4c", 0.2314, 0.25, 0.1583], ["As", "4c", 0.0958, 0.25, 0.4607], ["Te", "4c", 0.0846, 0.25, 0.8511]], "relaxed_in": "r²SCAN", "starting_structure": "a measured one from the Crystallography Open Database"}, "ground_state": {"method": "r²SCAN", "program": "our DFT code", "energy_above_hull_meV_per_atom": 0, "magnetic_order_without_4f_moments": "none"}, "notes_on_the_results": {"notes": ["The Born charges, as means over directions and each element's atoms, are 3.59 for Dy, −0.64 for As and −2.95 for Te. A line's dipole needn't follow from the mean Born charges, since their principal values run from −2.04 to 0.13 for As and from −3.53 to −1.96 for Te.", "The remaining notes are on the crystal's structure and ground state.", "The ground state's band edges weren't searched for again with spin–orbit coupling, so its gap with that may be too wide.", "Without spin–orbit coupling, a narrow gap in r²SCAN of a compound of Sb, Te, Hg or Tl can be too wide as well as too narrow."]}, "run_times": {"this_property": ["Our DFT code, r²SCAN DFPT Γ-point phonons, permittivity and Born charges with their ground state (12 atoms, 126 k-points, 2,640-point k-mesh for the field's response in a reduced basis): 21 min on 16 vCPUs (Intel Xeon).", "Our DFT code, r²SCAN DFPT permittivity and Born charges with their ground state (12 atoms, 540 k-points, 4,368-point k-mesh for the field's response in a reduced basis): 11 min on 32 vCPUs (AMD EPYC).", "Together these used 11 vCPU-hours."]}}